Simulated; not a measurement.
{"formula": "Rh2ZrIn", "space_group": "I4/mmm", "property": "phonon-limited electrical resistivity", "method": {"name": "Harmonic phonons and their coupling to the electrons by linear response in r²SCAN, without spin–orbit coupling, and then the Boltzmann equation, whose result our own script scales to the converged plasma energy", "program": "dft", "known_error": "In our tests it gave 0.35 to 1.6 times the measured resistivities of 37 compounds, and typically 0.85 times."}, "notes": ["The mesh of phonons stands for a supercell 11 Å wide. The electrons' smearing of 0.4 eV, with which the phonons were calculated, can hide a weak charge-density wave. For the sums over the Fermi surface, the phonons and their coupling were interpolated onto a much denser mesh.", "The resistivity that is given without an axis is the inverse of the conductivity's mean over directions, the mean free path is a mean too, and the plasma energy a root mean square.", "In our tests on 20 superconductors, λ in r²SCAN was typically 1.5 times the value inferred from experiment."], "caution": "Some of these results are doubtful; see the notes after them.", "values": {"resistivity_300K_microohm_cm": 14, "resistivity_by_axis_300K_microohm_cm": {"a": 59, "c": 5.6}, "resistivity_rise_300K_percent_per_K": 0.35, "resistivity_77K_microohm_cm": 2.5, "resistivity_of_8nm_wire_along_best_of_three_axes_300K_microohm_cm": 7.4, "current_weighted_mean_free_path_300K_nm": 13, "drude_lifetime_300K_fs": 17, "electronic_thermal_conductivity_by_wiedemann_franz_300K_W_per_m_K": 52, "plasma_energy_eV": 4.5, "plasma_energy_by_axis_eV": {"a": 1.9, "c": 7.4}, "root_mean_square_fermi_speed_1e6_m_per_s": 0.67, "states_of_both_spins_at_fermi_level_per_eV_per_atom": 0.29, "electron_phonon_coupling_lambda": 0.21, "transport_electron_phonon_coupling": 0.26, "phonon_energy_below_which_half_of_the_transport_coupling_lies_meV": 14, "phonon_energy_below_which_half_of_the_resistivity_at_77K_lies_meV": 13}, "structure": {"cell": {"a": 4.37, "c": 7.066}, "sites": [["Rh", "4d", 0, 0.5, 0.25], ["Zr", "2a", 0, 0, 0], ["In", "2b", 0, 0, 0.5]], "relaxed_in": "r²SCAN", "starting_structure": "a calculated one from the Open Quantum Materials Database"}, "ground_state": {"method": "r²SCAN", "program": "dft", "energy_above_hull_meV_per_atom": 0, "magnetic_order": "none"}, "notes_on_the_results": {"notes": ["In μΩ cm, the resistivity is 1207 times the transport coupling, λ_tr, over the square of the plasma energy in eV, times 0.97 for how fully 300 K excites the phonons, and times 0.95 for the rest: the current favours the states that scatter least, and the bands change within kT of the Fermi level. The rise with temperature and the value at 77 K are by Ziman's formula, which at 77 K lay 10 to 80% above the full Boltzmann equation in our tests.", "The wire is a square one along c, the best of three directions at right angles, whose walls scatter every electron diffusely. Wires in other directions may differ: in our two tests on cubic metals, they gave up to 7% more in NiAl, and about twice as much in ReO₃.", "The mean free path isn't scaled to the converged plasma energy, and its convergence with the mesh for the Fermi surface wasn't checked. With an eighth of the points on the mesh for the Fermi surface, the resistivity comes out 3% lower, and changes by up to 4% along single directions, and the wire's differs by 3%. The full mesh's density of states is within 3% of the converged one. The phonons' own mesh wasn't refined. At q = (0.5, 0, 0.5) in the reciprocal axes of the cell that is given, where a distortion would double the primitive cell, the phonons are merely interpolated, so an instability there could be missed."]}, "run_times": {"this_property": ["r²SCAN single point (4 atoms, 128 k-points): 6 s on 4 vCPUs (Intel Xeon).", "r²SCAN relaxation (4 atoms, 600 k-points, 4 steps): 15 s on 4 vCPUs (Intel Xeon).", "r²SCAN relaxation (4 atoms, 15×15×15 k-mesh, 4 steps): 10 s on 16 vCPUs (Intel Xeon).", "r²SCAN DFPT electron–phonon coupling with its ground state, Boltzmann resistivity and Eliashberg equations (4 atoms, 432 k-points, 16-point q-mesh, 8,192-point fine k- and q-mesh): 1.8 h on 16 vCPUs (Intel Xeon).", "Together these used 29 vCPU-hours."]}}